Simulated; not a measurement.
{"formula": "SrMg2Pd2Sn2", "space_group": "R-3m", "property": "Mössbauer parameters", "of": {"nucleus": "119Sn"}, "method": {"name": "r²SCAN", "program": "dft", "known_error": "In our tests its isomer shifts missed 27 measured ones by 0.12 mm/s on average, and its splittings were typically a quarter off, and too large for tin(II)."}, "notes": ["The parameters are for atoms at rest. Velocities are for the γ ray of 23.87 keV. The splitting has the sign of eQVzz, for the excited level's tabulated quadrupole moment Q of −132 mb (Stone, IAEA, INDC(NDS)-0833, 2021).", "The isomer shift is against CaSnO₃ or SnO₂, from the density at the nucleus by a straight line that is fitted to the measured shifts of 27 sites. How well it ranks similar crystals hasn't been tested.", "Spin–orbit coupling is left out, which can move the gradients at and beside Sn. In our tests it moved some heavy elements' by next to nothing, and Bi's in Bi₂Se₃ by over half."], "structure": {"cell": {"a": 4.546, "c": 26.842}, "sites": [["Sr", "3a", 0, 0, 0], ["Mg", "6c", 0, 0, 0.1395], ["Pd", "6c", 0, 0, 0.4444], ["Sn", "6c", 0, 0, 0.2517]], "relaxed_in": "r²SCAN", "starting_structure": "a calculated one from the Alexandria database"}, "values": {"sites": {"Sn": {"isomer_shift_mm_per_s": 1.89, "quadrupole_splitting_mm_per_s": 0.4, "Vzz_1e21_V_per_m2": -4.87, "asymmetry": 0, "Vzz_axis": "along c (towards a neighbouring Mg)"}}}, "ground_state": {"method": "r²SCAN", "program": "dft", "energy_above_hull_meV_per_atom": 59, "magnetic_order": "none"}, "notes_on_the_results": {"notes": ["By Löwdin's projections, Sn's valence shell holds 1.48 s and 3.40 p electrons, of which the p orbital along the axis of Vzz holds 1.24 electrons, and the two across it 1.08 each on average. These counts move charge from anions to cations, so they compare only between sites with like neighbours, and to about 0.03 electron. In our tests an imbalance of under 0.2 electron followed the gradient poorly. In a few test crystals an s electron was worth about +3.6 mm/s of shift, and a p electron −0.4."]}, "run_times": {"this_property": ["r²SCAN single point with electric field gradients (7 atoms, 2,700 k-points): 12 s on 16 vCPUs (AMD EPYC).", "r²SCAN single point with electric field gradients (7 atoms, 1,372 k-points): 23 s on 4 vCPUs (AMD EPYC).", "r²SCAN single point (7 atoms, 578 k-points): 20 s on 4 vCPUs (AMD EPYC).", "Together these used 6.1 vCPU-minutes."]}}